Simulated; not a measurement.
{"formula": "CsKLiH3", "space_group": "P2_1/m", "property": "effective masses", "method": {"name": "r²SCAN without spin–orbit coupling or phonons, as the bare bands' conductivity masses, averaged over each edge's carriers at 300 K", "program": "The DFT code and BoltzTraP2 26.3.1", "known_error": "We have no test on bands as narrow as its holes', whose masses depend strongly on the functional, and whose real carriers often hop as small polarons, while in our tests the electrons' masses of 12 semiconductors were 8% off HSE06's."}, "notes": ["A carrier's mass is the harmonic mean over directions.", "The distance to the next band is the least at one k-point, among the states within 0.1 eV of the edge.", "Coordinates of k are in the reciprocal axes of the conventional cell.", "The remaining notes are on the crystal's structure and ground state.", "The gap in r²SCAN is typically 20 to 30% too narrow, by our tests."], "structure": {"cell": {"a": 8.467, "b": 3.915, "c": 8.763, "beta": 102.99}, "sites": [["Cs", "2e", 0.2143, 0.25, 0.1841], ["K", "2e", 0.1658, 0.25, 0.6482], ["Li", "2e", 0.6035, 0.25, 0.0768], ["H", "2e", 0.4704, 0.25, 0.8753], ["H", "2e", 0.8242, 0.25, 0.1145], ["H", "2e", 0.834, 0.25, 0.566]], "relaxed_in": "r²SCAN", "starting_structure": "a calculated one from the Alexandria database"}, "values": {"electron_mass_mₑ": 1.2, "electron_masses_by_direction_mₑ": {"along c": 0.8, "along b": 1.2, "normal to the bc plane": 2.1}, "electron_density_of_states_mass_mₑ": 1.1, "effective_density_of_conduction_states_at_300_K_per_cm3": 3.1e+19, "conduction_bottom_at": "zone-boundary point k = (0.5, 0, 0)", "distance_to_the_next_conduction_band_eV": 0.46, "hole_mass_mₑ": 4.1, "hole_masses_by_direction_mₑ": {"at 17° from [10−1]": 2.9, "along b": 3.2, "at 19° from [101]": 14}, "hole_density_of_states_mass_mₑ": 4.7, "effective_density_of_valence_states_at_300_K_per_cm3": 2.6e+20, "valence_top_at": "Γ", "distance_to_the_next_valence_band_eV": 0.0}, "ground_state": {"method": "r²SCAN", "program": "dft", "energy_above_hull_meV_per_atom": 55, "magnetic_order": "none"}, "run_times": {"this_property": ["r²SCAN single point with band energies (12 atoms, 36 k-points, bands at 56 k-points): 10 s on 4 vCPUs (Intel Xeon).", "r²SCAN single point with band energies, 5 runs (12 atoms, 36 k-points): from 5 s (bands at 256 k-points) to 21 s (bands at 320 k-points) on 16 vCPUs (Intel Xeon), summing to 57 s.", "BoltzTraP2, band interpolation and Boltzmann transport (12 atoms, 4 bands, 670 irreducible k-points): 21 s on 4 vCPUs (AMD EPYC).", "Together these used 17 vCPU-minutes."]}}